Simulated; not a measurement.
{"series": "Core levels after adsorption of compounds of Mo on bare β-Ga₂O₃(010)", "what_changes": "the ligands", "about": "These values are gathered from the members' own records, and the series may have further members that aren't given here. A pair of members is compared in the methods that have both. The methods disagree on it if two put it in opposite orders, each by more than any stated margin, and it's otherwise too close to tell if one is within that margin. Signs are counted likewise. A percentage is null where the mean size is within the margin. Agreement between methods doesn't show that they're right.", "quantities": [{"quantity": "Mo 3d5/2 binding energy from the clean face's vacuum level, in eV", "methods_and_checks": ["Plane-wave PAW DFT in VASP 6.6.1, as the difference of total energies with and without a core hole, corrected on a surface for the hole's periodic images. Each functional takes the same structure, which r²SCAN+rVV10 in our DFT code relaxed, mostly from a learned potential's proposal. Each element's binding energies are tied to one measured line, so the functionals' agreement on their size shows little, and it's their changes between members that test them. The runs have a frozen core, and on our test molecules r²SCAN's 2p shifts of Al, Si, P and S were on average 6 to 7% larger than all-electron PySCF's, by up to 0.6 eV, and some metals' were off by as large a share or more. A small shift whose initial- and final-state parts nearly cancel can be off by a larger one. A member with unlike atoms of an element gives the sort that its note names. Unless the quantity names an element, that atom can be of another element from one member to the next, as the one that binds comes first. Outside metals each face has its own zero, its vacuum level, so a change of binding energy between faces includes that of their potentials, and spectra wouldn't show it as it stands. Members can differ in their site and coverage, and their own records have the known errors."], "members": [{"member": "MoO2Cl2", "note": "3d5/2 of Mo in MoO2Cl2, bonded to 2 O and 2 Cl, and to 2 O of the surface; its own record has a doubt; its sort is unchecked against measurements. Its energy was slow to settle, probably as electrons drifted into a level that the hole pulls down, so every functional's value may include some or all of that transfer.", "r²SCAN": 238.27, "HSE06": 239.2, "PBEsol": 237.77}, {"member": "MoF6", "note": "3d5/2 of Mo in MoF6, bonded to 6 F, and to O of the surface; its own record has a doubt; its sort is unchecked against measurements. Its energy was slow to settle, probably as electrons drifted into a level that the hole pulls down, so every functional's value may include some or all of that transfer.", "r²SCAN": 239.73, "HSE06": 240.9, "PBEsol": 239.19}, {"member": "Mo(CO)6", "note": "", "r²SCAN": 234.93, "HSE06": 235.07, "PBEsol": 234.77}], "agreement": {"margin": 0.1, "all methods": {"on_each_member's_sign": {"agree": 3, "disagree": 0}, "on_each_pair's_order": {"agree": 3, "disagree": 0}}, "HSE06 against r²SCAN": {"on_each_member's_sign": {"agree": 3, "disagree": 0}, "on_each_pair's_order": {"agree": 3, "disagree": 0}, "mean_difference": 0.747, "mean_absolute_difference_as_percent_of_the_mean_size": 0.3, "mean_absolute_difference_in_changes_between_members_as_percent_of_their_mean_size": 21.5}, "PBEsol against r²SCAN": {"on_each_member's_sign": {"agree": 3, "disagree": 0}, "on_each_pair's_order": {"agree": 3, "disagree": 0}, "mean_difference": -0.4, "mean_absolute_difference_as_percent_of_the_mean_size": 0.2, "mean_absolute_difference_in_changes_between_members_as_percent_of_their_mean_size": 7.9}}}, {"quantity": "shift of the named atom's line from the free molecule's, in eV", "methods_and_checks": ["Plane-wave PAW DFT in VASP 6.6.1, as the difference of total energies with and without a core hole, corrected on a surface for the hole's periodic images. Each functional takes the same structure, which r²SCAN+rVV10 in our DFT code relaxed, mostly from a learned potential's proposal. Each element's binding energies are tied to one measured line, so the functionals' agreement on their size shows little, and it's their changes between members that test them. The runs have a frozen core, and on our test molecules r²SCAN's 2p shifts of Al, Si, P and S were on average 6 to 7% larger than all-electron PySCF's, by up to 0.6 eV, and some metals' were off by as large a share or more. A small shift whose initial- and final-state parts nearly cancel can be off by a larger one. A member with unlike atoms of an element gives the sort that its note names. Unless the quantity names an element, that atom can be of another element from one member to the next, as the one that binds comes first. Outside metals each face has its own zero, its vacuum level, so a change of binding energy between faces includes that of their potentials, and spectra wouldn't show it as it stands. Members can differ in their site and coverage, and their own records have the known errors."], "members": [{"member": "MoO2Cl2", "note": "3d5/2 of Mo in MoO2Cl2, bonded to 2 O and 2 Cl, and to 2 O of the surface; counted from free MoO2Cl2's Mo bonded to 2 O and 2 Cl; its own record has a doubt; its sort is unchecked against measurements. Its energy was slow to settle, probably as electrons drifted into a level that the hole pulls down, so every functional's value may include some or all of that transfer.", "r²SCAN": -1.34, "HSE06": -1.08, "PBEsol": -1.37}, {"member": "MoF6", "note": "3d5/2 of Mo in MoF6, bonded to 6 F, and to O of the surface; counted from free MoF6's Mo bonded to 6 F; its own record has a doubt; its sort is unchecked against measurements. Its energy was slow to settle, probably as electrons drifted into a level that the hole pulls down, so every functional's value may include some or all of that transfer.", "r²SCAN": -3.94, "HSE06": -3.93, "PBEsol": -3.73}, {"member": "Mo(CO)6", "note": "", "r²SCAN": 0.09, "HSE06": 0.23, "PBEsol": -0.02}], "agreement": {"margin": 0.1, "all methods": {"on_each_member's_sign": {"agree": 2, "disagree": 0, "too_close_to_tell": 1}, "on_each_pair's_order": {"agree": 3, "disagree": 0}}, "HSE06 against r²SCAN": {"on_each_member's_sign": {"agree": 2, "disagree": 0, "too_close_to_tell": 1}, "on_each_pair's_order": {"agree": 3, "disagree": 0}, "mean_difference": 0.137, "mean_absolute_difference_as_percent_of_the_mean_size": 7.6, "mean_absolute_difference_in_changes_between_members_as_percent_of_their_mean_size": 6.2}, "PBEsol against r²SCAN": {"on_each_member's_sign": {"agree": 2, "disagree": 0, "too_close_to_tell": 1}, "on_each_pair's_order": {"agree": 3, "disagree": 0}, "mean_difference": 0.0233, "mean_absolute_difference_as_percent_of_the_mean_size": 6.5, "mean_absolute_difference_in_changes_between_members_as_percent_of_their_mean_size": 7.9}}}, {"quantity": "O 1s binding energy from the clean face's vacuum level, in eV", "methods_and_checks": ["Plane-wave PAW DFT in VASP 6.6.1, as the difference of total energies with and without a core hole, corrected on a surface for the hole's periodic images. Each functional takes the same structure, which r²SCAN+rVV10 in our DFT code relaxed, mostly from a learned potential's proposal. Each element's binding energies are tied to one measured line, so the functionals' agreement on their size shows little, and it's their changes between members that test them. The runs have a frozen core, and on our test molecules r²SCAN's 2p shifts of Al, Si, P and S were on average 6 to 7% larger than all-electron PySCF's, by up to 0.6 eV, and some metals' were off by as large a share or more. A small shift whose initial- and final-state parts nearly cancel can be off by a larger one. A member with unlike atoms of an element gives the sort that its note names. Unless the quantity names an element, that atom can be of another element from one member to the next, as the one that binds comes first. Outside metals each face has its own zero, its vacuum level, so a change of binding energy between faces includes that of their potentials, and spectra wouldn't show it as it stands. Members can differ in their site and coverage, and their own records have the known errors."], "members": [{"member": "MoO2Cl2", "note": "1s of O in MoO2Cl2, bonded to Mo, and to Ga of the surface; its own record has a doubt; its sort is unchecked against measurements. Its energy was slow to settle, probably as electrons drifted into a level that the hole pulls down, so every functional's value may include some or all of that transfer.", "HSE06": 536.98, "PBEsol": 536.97}, {"member": "Mo(CO)6", "note": "", "r²SCAN": 538.88, "HSE06": 538.86, "PBEsol": 538.86}]}, {"quantity": "shift from the substrate's own line, of a surface atom that the species has changed, in eV", "methods_and_checks": ["Plane-wave PAW DFT in VASP 6.6.1, as the difference of total energies with and without a core hole, corrected on a surface for the hole's periodic images. Each functional takes the same structure, which r²SCAN+rVV10 in our DFT code relaxed, mostly from a learned potential's proposal. Each element's binding energies are tied to one measured line, so the functionals' agreement on their size shows little, and it's their changes between members that test them. The runs have a frozen core, and on our test molecules r²SCAN's 2p shifts of Al, Si, P and S were on average 6 to 7% larger than all-electron PySCF's, by up to 0.6 eV, and some metals' were off by as large a share or more. A small shift whose initial- and final-state parts nearly cancel can be off by a larger one. A member with unlike atoms of an element gives the sort that its note names. Unless the quantity names an element, that atom can be of another element from one member to the next, as the one that binds comes first. Outside metals each face has its own zero, its vacuum level, so a change of binding energy between faces includes that of their potentials, and spectra wouldn't show it as it stands. Members can differ in their site and coverage, and their own records have the known errors."], "members": [{"member": "MoO2Cl2", "note": "2p3/2 of surface Ga bonded to 3 O, and to O of the species; its sort is unchecked against measurements", "r²SCAN": -0.39, "HSE06": -0.43, "PBEsol": -0.32}, {"member": "MoF6", "note": "2p3/2 of surface Ga bonded to 3 O, and to F of the species; its own record has a doubt; its sort is unchecked against measurements", "r²SCAN": -0.09, "HSE06": -0.11, "PBEsol": -0.07}, {"member": "Mo(CO)6", "note": "2p3/2 of surface Ga bonded to 3 O, and to O of the species; its sort is unchecked against measurements", "r²SCAN": -0.03, "HSE06": -0.06, "PBEsol": 0.01}], "agreement": {"margin": 0.1, "all methods": {"on_each_member's_sign": {"agree": 1, "disagree": 0, "too_close_to_tell": 2}, "on_each_pair's_order": {"agree": 2, "disagree": 0, "too_close_to_tell": 1}}, "HSE06 against r²SCAN": {"on_each_member's_sign": {"agree": 1, "disagree": 0, "too_close_to_tell": 2}, "on_each_pair's_order": {"agree": 2, "disagree": 0, "too_close_to_tell": 1}, "mean_difference": -0.03, "mean_absolute_difference_as_percent_of_the_mean_size": 17.6, "mean_absolute_difference_in_changes_between_members_as_percent_of_their_mean_size": 5.6}, "PBEsol against r²SCAN": {"on_each_member's_sign": {"agree": 1, "disagree": 0, "too_close_to_tell": 2}, "on_each_pair's_order": {"agree": 2, "disagree": 0, "too_close_to_tell": 1}, "mean_difference": 0.0433, "mean_absolute_difference_as_percent_of_the_mean_size": 25.5, "mean_absolute_difference_in_changes_between_members_as_percent_of_their_mean_size": 13.9}}}]}